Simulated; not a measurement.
{"formula": "TiNb4In", "space_group": "Cmmm", "property": "surface energy and work function", "of": {"face": "(0 1 0)", "terminations": ["TiIn, with Nb at 2.24 Å beneath it as cut", "Nb, with Nb at 0.20 Å and Nb at 2.24 Å beneath it as cut"]}, "method": {"name": "r²SCAN on a slab", "program": "dft", "known_error": "In our r²SCAN tests on four faces of Fe and Ni, work functions were 0.25 to 1.0 eV too low, and Fe's mean surface energy matched measurement; other magnets' are untested."}, "notes": ["The slab was started in the crystal's magnetic order, and no other was tried at the face.", "The surface stress is rough: in our test on one face of a metal, it went from 0.8 to 1.9 N/m with the mesh and the thickness.", "The moments are sizes, for each element's outermost atoms, however deep those lie. Each is within a sphere whose radius is about 0.4 of its atom's shortest bond, so a change in that bond at the face changes the value by that alone.", "The cut breaks 25.3 Nb–In (2.98 to 3.22 Å) and 25.3 Ti–Nb (2.82 to 3.36 Å) bonds per nm², for the two new faces together.", "The slab's two sides differ, so its energy and stress are their means, and any pair of numbers is in the order of the terminations.", "The slab is bare and stoichiometric. A learned potential (PET-OMat) chose its cut and starting positions, from which r²SCAN relaxed it, with its middle held. A reconstruction may have been missed, and no other thickness was tried."], "caution": "The crystal's structure or ground state is in some doubt; see the notes after the results.", "values": {"mean_surface_energy_J_per_m2": 1.74, "work_function_eV": [4.38, 4.5], "mean_tensile_surface_stress_averaged_over_directions_N_per_m": 2.3, "outer_atoms_move_out_from_slab_middle_A": [{"Ti": -0.06, "In": 0.06}, {"Nb": -0.11}], "moment_within_spheres_of_topmost_atoms_μB": [{"Ti": 0.78}, {"Ti": 0.4}], "their_moment_within_spheres_in_the_crystal_μB": [{"Ti": 0.31}, {"Ti": 0.31}]}, "structure": {"cell": {"a": 4.612, "b": 13.853, "c": 3.426}, "sites": [["Ti", "2a", 0, 0, 0], ["Nb", "4i", 0, 0.3239, 0], ["Nb", "4j", 0, 0.162, 0.5], ["In", "2c", 0.5, 0, 0.5]], "relaxed_in": "r²SCAN", "starting_structure": "a calculated one from the Alexandria database", "slab": {"atoms": 24, "thickness_A": 13.9, "surface_cell": {"a": 5.75, "b": 5.74, "gamma": 106.8}}}, "ground_state": {"method": "r²SCAN", "program": "dft", "energy_above_hull_meV_per_atom": 1, "magnetic_order": "antiferromagnetic", "kind_of_order_is_decided_in_this_method": false}, "notes_on_the_results": {"notes": ["The remaining notes are on the crystal's structure and ground state.", "The magnetic order is undecided, since the lowest states are too close to rank with confidence. Only some starts reach its moments, and DFT often gives such a metal moments that the real one lacks, so this one's may not be real."]}, "run_times": {"this_property": ["The learned potential PET-OMat, first guess at the structure, which DFT may not use (12 atoms): 16 s on 4 vCPUs (AMD EPYC).", "The learned potential PET-OMat, screening and relaxations of candidate slabs, 3 runs (at most 96 atoms): from 40 s (1 face) to 2.8 min (13 faces) on 16 vCPUs, summing to 4.2 min.", "r²SCAN relaxation in a fixed cell (24 atoms, 49 k-points, spin-polarised, cell with vacuum, 5 steps): 2.1 min on 16 vCPUs (AMD EPYC).", "r²SCAN single point, 2 runs (spin-polarised): 48 s (12 atoms, 10×10×10 k-mesh) and 3.3 min (24 atoms, 100 k-points, cell with vacuum) on 16 vCPUs (AMD EPYC).", "r²SCAN relaxation in a fixed cell, 2 runs (spin-polarised, cell with vacuum, 6 steps): 6.1 min (36 atoms, 30 k-points) and 7.7 min (72 atoms, 18 k-points) on 16 vCPUs (Intel Xeon).", "r²SCAN relaxation in a fixed cell (36 atoms, 20 k-points, spin-polarised, cell with vacuum, 6 steps): 10 s on one H100 GPU.", "r²SCAN single point, 5 runs (spin-polarised): from 1.8 min (12 atoms, 912 k-points) to 13 min (72 atoms, 32 k-points, cell with vacuum) on 16 vCPUs (Intel Xeon), summing to 29 min.", "r²SCAN single point (24 atoms, 480 k-points, spin-polarised): 9 s on one H100 GPU.", "Together these used 14 vCPU-hours and 19 s of an H100.", "These runs were for 4 cuts of its faces together."]}}